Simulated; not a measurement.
{"material": "amorphous In₀.₆Ti₀.₄O₁.₇ on GaN", "family": "amorphous insulators on GaN and silicon carbide", "design": {"channel": "GaN", "host": "In", "guest": "Ti", "share": 0.4, "nitrogen": 0}, "what": "one cell of amorphous In₀.₆Ti₀.₄O₁.₇", "formula": "In24Ti16O68", "method": "Quenched from the melt with the learned potential PET-MAD, which also gave the vibrations, and relaxed with its cell in r²SCAN (our DFT code). The gap with vibrations is from one snapshot, so its difference from the gap at rest is noisy. A gap is at Γ. It passes over one filled level for every 20 anions, and up to as many empty ones that are spread over fewer than ten atoms. The optical permittivity is from r²SCAN in VASP.", "check_against_measurements": {"summary": "Barriers for holes were compared with 18 photoemission values from three groups, mostly of simple oxides on GaN. A change of insulator within one group's values was 0.63 eV off, against 1.03 eV for predicting no change, but among the metal oxides alone it was hardly better than predicting no change. Barriers for electrons failed the same check (1.6 eV off, no better than no change), and oxynitrides, the interface's own dipole and the other properties are unchecked.", "properties": {"barrier for holes": {"bar": "missed, with an error in a change of 0.63 eV, where 0.5 was allowed and predicting no change gives 1.03", "least_change_taken_as_resolved": "0.65 eV"}}, "failed": {"barrier for electrons": "an error in a change of 1.63 eV, against a bar of 0.50 and 1.60 for predicting no change"}}, "known_limit": "Against 12 measured cases on GaN and SiC, ten of this method's conduction edges were within about 0.8 eV, as often high as low. MgO's was about 3 eV too low, and that of an oxide of Al and Ti 1.5 eV too high. So a change in the barrier for electrons between insulators was no better than predicting none.", "caveats": ["By our own rule, a cell is partly crystallised if its cations' strongest Bragg peak is over half a perfect crystal's. Glassy ones have 0.15 to 0.4 of it, and some lie between.", "The hybrid's gaps of these glasses can miss those of real films by about 2 eV either way. Silica's is 9.9 eV against a measured 8.9 (Afanas'ev and Stesmans, 2000), and MgO's barriers on GaN are 2.3 eV for holes and 0.1 for electrons, against a measured 1.2 and 2.8 (Supardan and colleagues, 2019)."], "quench_ps": 15.3, "partly_crystallised": false, "density_g_cm3": 5.425, "optical_permittivity_zz": 4.359, "gap_ev": {"r2scan": 2.784, "hse06": 3.78, "dielectric_dependent_pbe0": 4.329, "dielectric_dependent_pbe0_with_vibrations": 4.093}, "cations": {"In": {"anions_around": 5.625, "median_bond_angstrom": 2.15}, "Ti": {"anions_around": 5.438, "median_bond_angstrom": 1.923}}, "largest_force_left_ev_angstrom": 0.053, "structure_from_learned_potential": {"lattice_angstrom": [[11.239, 0.0, 0.0], [0.0, 11.239, 0.0], [0.0, 0.0, 11.239]], "sites_fractional": [["Ti", 0.6931, 0.2165, 0.2064], ["In", 0.0333, 0.3627, 0.9521], ["Ti", 0.854, 0.1239, 0.4633], ["O", 0.2022, 0.4424, 0.3198], ["In", 0.1079, 0.5775, 0.2179], ["O", 0.4097, 0.0324, 0.3632], ["In", 0.6803, 0.0595, 0.9618], ["Ti", 0.2001, 0.1045, 0.9525], ["O", 0.495, 0.5599, 0.2735], ["O", 0.9503, 0.5877, 0.117], ["O", 0.0613, 0.7865, 0.0412], ["Ti", 0.3415, 0.9024, 0.4275], ["O", 0.5621, 0.1699, 0.0555], ["O", 0.3305, 0.0795, 0.6746], ["O", 0.0546, 0.7158, 0.3285], ["O", 0.1724, 0.6188, 0.8371], ["Ti", 0.0621, 0.3474, 0.3916], ["O", 0.3966, 0.3719, 0.14], ["In", 0.2949, 0.3527, 0.7738], ["Ti", 0.2852, 0.464, 0.4767], ["In", 0.2293, 0.2994, 0.1689], ["In", 0.0645, 0.8992, 0.3618], ["O", 0.6587, 0.8765, 0.6779], ["O", 0.8364, 0.7472, 0.6779], ["Ti", 0.4978, 0.3937, 0.267], ["O", 0.0637, 0.1881, 0.0205], ["O", 0.8965, 0.298, 0.747], ["In", 0.9753, 0.1147, 0.1723], ["In", 0.4478, 0.0698, 0.1768], ["O", 0.282, 0.1288, 0.1136], ["O", 0.1482, 0.3716, 0.5323], ["O", 0.9782, 0.478, 0.3611], ["O", 0.09, 0.0856, 0.8043], ["O", 0.6494, 0.6714, 0.8012], ["O", 0.6013, 0.637, 0.5773], ["Ti", 0.762, 0.362, 0.8391], ["O", 0.7175, 0.6383, 0.0579], ["In", 0.2144, 0.865, 0.1107], ["O", 0.0861, 0.2397, 0.2707], ["In", 0.1743, 0.9857, 0.6747], ["Ti", 0.9149, 0.7434, 0.0676], ["O", 0.3664, 0.4297, 0.6268], ["O", 0.8143, 0.9824, 0.8518], ["O", 0.1532, 0.443, 0.0703], ["O", 0.6377, 0.8594, 0.946], ["Ti", 0.748, 0.5715, 0.6759], ["In", 0.9098, 0.1176, 0.7746], ["O", 0.9672, 0.849, 0.5131], ["O", 0.8812, 0.0461, 0.6064], ["O", 0.4617, 0.6741, 0.0043], ["O", 0.6305, 0.0371, 0.2378], ["In", 0.5353, 0.3612, 0.5836], ["O", 0.5171, 0.0261, 0.8462], ["O", 0.835, 0.5141, 0.5412], ["O", 0.7166, 0.2131, 0.8545], ["O", 0.4486, 0.8421, 0.537], ["O", 0.6352, 0.3726, 0.1631], ["O", 0.6729, 0.4271, 0.6987], ["O", 0.9394, 0.054, 0.3521], ["O", 0.5277, 0.2241, 0.2846], ["O", 0.0532, 0.6008, 0.6178], ["In", 0.7218, 0.8817, 0.2848], ["O", 0.116, 0.3782, 0.7917], ["O", 0.8753, 0.7534, 0.9025], ["In", 0.0026, 0.6956, 0.7785], ["In", 0.4351, 0.7212, 0.1959], ["In", 0.4908, 0.3215, 0.9725], ["O", 0.5702, 0.7829, 0.3058], ["O", 0.7315, 0.2097, 0.3872], ["O", 0.6372, 0.4174, 0.4356], ["O", 0.7719, 0.5412, 0.3083], ["O", 0.6309, 0.4473, 0.9318], ["O", 0.2577, 0.9497, 0.9376], ["In", 0.4398, 0.8675, 0.9194], ["Ti", 0.8156, 0.8691, 0.5579], ["In", 0.9972, 0.4248, 0.6535], ["Ti", 0.5363, 0.7702, 0.6511], ["O", 0.9257, 0.284, 0.4802], ["O", 0.4112, 0.8942, 0.1053], ["O", 0.7775, 0.756, 0.4364], ["O", 0.2924, 0.6205, 0.5084], ["O", 0.4776, 0.2742, 0.779], ["O", 0.8566, 0.3838, 0.9795], ["O", 0.5569, 0.1703, 0.5855], ["O", 0.7294, 0.9839, 0.4543], ["O", 0.4104, 0.3791, 0.4136], ["In", 0.5755, 0.0953, 0.4204], ["In", 0.2772, 0.5732, 0.9802], ["In", 0.2475, 0.6779, 0.6765], ["Ti", 0.7457, 0.8299, 0.8271], ["O", 0.8656, 0.5287, 0.78], ["O", 0.4106, 0.7608, 0.761], ["O", 0.2939, 0.2155, 0.9006], ["O", 0.8559, 0.8527, 0.1702], ["O", 0.1018, 0.978, 0.201], ["O", 0.2958, 0.8209, 0.3012], ["In", 0.9473, 0.6505, 0.4621], ["In", 0.7951, 0.4798, 0.1308], ["O", 0.3839, 0.4558, 0.8993], ["O", 0.8356, 0.322, 0.2415], ["In", 0.6298, 0.6265, 0.3916], ["Ti", 0.7983, 0.3973, 0.3929], ["Ti", 0.4724, 0.1223, 0.7247], ["Ti", 0.6069, 0.61, 0.9507], ["O", 0.1321, 0.8172, 0.7127], ["O", 0.2559, 0.6704, 0.1335], ["O", 0.7995, 0.1292, 0.1049], ["O", 0.1969, 0.9509, 0.4901]]}, "structure_after_r2scan": {"lattice_angstrom": [[11.27, -0.038, -0.391], [-0.038, 11.145, -0.226], [-0.391, -0.226, 11.251]], "sites_fractional": [["Ti", 0.6882, 0.2106, 0.2051], ["In", 0.0274, 0.3576, 0.9338], ["Ti", 0.8612, 0.1266, 0.4669], ["O", 0.1939, 0.4459, 0.3213], ["In", 0.1211, 0.59, 0.2119], ["O", 0.4079, 0.0386, 0.3564], ["In", 0.6713, 0.0588, 0.9502], ["Ti", 0.1949, 0.1026, 0.949], ["O", 0.495, 0.5609, 0.2717], ["O", 0.9456, 0.578, 0.1342], ["O", 0.0638, 0.76, 0.0744], ["Ti", 0.3336, 0.9146, 0.4189], ["O", 0.5572, 0.1619, 0.0526], ["O", 0.3068, 0.1159, 0.6717], ["O", 0.0699, 0.7092, 0.3447], ["O", 0.1802, 0.6477, 0.8481], ["Ti", 0.0594, 0.3505, 0.3893], ["O", 0.3874, 0.3706, 0.1401], ["In", 0.2949, 0.3248, 0.7613], ["Ti", 0.2879, 0.46, 0.4805], ["In", 0.2205, 0.3008, 0.1671], ["In", 0.0436, 0.8942, 0.3416], ["O", 0.6598, 0.8746, 0.6798], ["O", 0.846, 0.7577, 0.6858], ["Ti", 0.4957, 0.3949, 0.2686], ["O", 0.0517, 0.1828, 0.0075], ["O", 0.9063, 0.3041, 0.7656], ["In", 0.9712, 0.1151, 0.1627], ["In", 0.4442, 0.0718, 0.172], ["O", 0.2719, 0.1258, 0.117], ["O", 0.1531, 0.3739, 0.5313], ["O", 0.9685, 0.4764, 0.3723], ["O", 0.09, 0.0889, 0.7969], ["O", 0.6614, 0.6679, 0.8033], ["O", 0.6012, 0.6408, 0.5755], ["Ti", 0.7551, 0.3596, 0.8431], ["O", 0.7291, 0.6425, 0.0615], ["In", 0.2154, 0.8684, 0.1076], ["O", 0.0783, 0.2448, 0.2614], ["In", 0.1562, 0.9969, 0.6525], ["Ti", 0.9109, 0.7295, 0.0812], ["O", 0.3722, 0.4065, 0.6245], ["O", 0.8188, 0.9831, 0.8569], ["O", 0.1462, 0.4419, 0.0642], ["O", 0.6421, 0.8623, 0.9441], ["Ti", 0.7533, 0.5728, 0.6809], ["In", 0.9077, 0.1202, 0.7866], ["O", 0.9698, 0.8574, 0.5091], ["O", 0.8948, 0.0517, 0.611], ["O", 0.474, 0.6749, 0.999], ["O", 0.6331, 0.0365, 0.239], ["In", 0.5384, 0.3589, 0.5731], ["O", 0.5037, 0.014, 0.8314], ["O", 0.8343, 0.514, 0.5457], ["O", 0.7205, 0.2053, 0.845], ["O", 0.4448, 0.8593, 0.5333], ["O", 0.6259, 0.3672, 0.1527], ["O", 0.6779, 0.4249, 0.6965], ["O", 0.934, 0.0605, 0.3472], ["O", 0.5311, 0.2238, 0.2816], ["O", 0.0548, 0.6032, 0.6247], ["In", 0.7267, 0.8824, 0.2856], ["O", 0.1281, 0.3935, 0.7906], ["O", 0.8838, 0.7576, 0.9142], ["In", 0.0106, 0.7091, 0.7868], ["In", 0.4409, 0.7219, 0.1887], ["In", 0.4893, 0.3238, 0.9823], ["O", 0.5772, 0.7853, 0.3046], ["O", 0.7322, 0.2127, 0.4019], ["O", 0.6339, 0.4194, 0.432], ["O", 0.7645, 0.5346, 0.3099], ["O", 0.6332, 0.4472, 0.9291], ["O", 0.2502, 0.9456, 0.9385], ["In", 0.4361, 0.8617, 0.9168], ["Ti", 0.825, 0.8721, 0.5619], ["In", 0.9976, 0.4239, 0.6521], ["Ti", 0.5325, 0.7758, 0.6431], ["O", 0.934, 0.2871, 0.4916], ["O", 0.4139, 0.8928, 0.101], ["O", 0.7834, 0.7514, 0.442], ["O", 0.3003, 0.6151, 0.5227], ["O", 0.484, 0.2592, 0.7944], ["O", 0.8554, 0.3832, 0.9831], ["O", 0.5481, 0.1689, 0.5833], ["O", 0.7348, 0.984, 0.458], ["O", 0.4088, 0.3793, 0.4054], ["In", 0.5796, 0.0929, 0.4193], ["In", 0.2717, 0.5526, 0.9751], ["In", 0.2429, 0.683, 0.6811], ["Ti", 0.7516, 0.8303, 0.8313], ["O", 0.8757, 0.5366, 0.7828], ["O", 0.4157, 0.7593, 0.7526], ["O", 0.2894, 0.2179, 0.9115], ["O", 0.8751, 0.841, 0.2019], ["O", 0.0955, 0.9792, 0.1931], ["O", 0.2971, 0.8231, 0.2903], ["In", 0.9534, 0.6509, 0.4651], ["In", 0.7906, 0.4711, 0.1351], ["O", 0.3833, 0.4478, 0.891], ["O", 0.8262, 0.3147, 0.249], ["In", 0.6333, 0.6295, 0.3939], ["Ti", 0.795, 0.3965, 0.4011], ["Ti", 0.464, 0.1199, 0.7164], ["Ti", 0.6141, 0.6135, 0.9477], ["O", 0.1336, 0.8289, 0.7072], ["O", 0.2693, 0.6606, 0.1265], ["O", 0.7914, 0.1235, 0.1018], ["O", 0.1889, 0.9614, 0.4729]]}, "run_times": ["r²SCAN and HSE06 on the channel's crystal in our DFT code (4 atoms): 11 s on 16 vCPUs (Intel Xeon).", "melt, quench and vibrations of the glass with PET-MAD, 6 runs (108 atoms): 738 to 2,748 s each on 4 vCPUs (AMD EPYC, Intel Xeon).", "r²SCAN relaxation of the glass in our DFT code, 6 runs (108 atoms): 266 to 1,177 s each on 16 vCPUs (Intel Xeon).", "levels of the glass in our DFT code, once with HSE06 and twice with dielectric-dependent PBE0, 6 runs (108 atoms): 435 to 688 s each on 16 vCPUs (Intel Xeon).", "melt and quench of the insulator on the channel with PET-MAD, 10 runs (293 atoms): 1,231 to 5,311 s each on 16 vCPUs (AMD EPYC).", "r²SCAN relaxation of the stack in our DFT code, 10 runs (383 atoms): 418 to 805 s each on 16 vCPUs (Intel Xeon)."]}